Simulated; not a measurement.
{"formula": "Tl3RuBr7", "space_group": "P1", "property": "electric field gradients and quadrupole couplings", "method": {"name": "r²SCAN+rVV10", "program": "dft", "known_error": "In our tests on 74 crystals, none a known magnet or with a U, 83 quadrupole couplings lay typically 10% from the measured ones, but small ones can be far off, and in four salts with nearly degenerate d orbitals Fe's Mössbauer splittings were mostly 1.6 to 3 times too large."}, "notes": ["The gradients are for atoms at rest. Vzz is the tensor's principal value of largest size. A coupling is the size of eQVzz/h, for the isotope's tabulated quadrupole moment Q (Stone, IAEA, INDC(NDS)-0833, 2021). A site's number counts its element's sites in the structure's order.", "Spin–orbit coupling is left out, which can move the gradients at and beside Tl. In our tests it moved some heavy elements' by next to nothing, and Bi's in Bi₂Se₃ by over half.", "We haven't compared a gradient at Tl1, Tl2 and Tl3 with measurement, so the known error doesn't cover it.", "The gradients are those of the magnetic state, whose order, uneven filling of the orbitals or slight distortion can give a site a gradient or an asymmetry that the structure's symmetry forbids. Where it makes a site's atoms differ, the largest is given. An NQR line leaves out the hyperfine field of that order, which would split it.", "The remaining notes are on the crystal's structure and ground state.", "Without a U, the gap in r²SCAN+rVV10 of a compound with moments on an open d shell can be several times too narrow.", "The magnetic orders were compared without spin–orbit coupling, which is strong on Ru, and can change which is lowest.", "r²SCAN+rVV10 can choose the wrong magnetic order, or give one to a crystal that really has none."], "caution": "The crystal's structure or ground state is in some doubt; see the notes after the results.", "structure": {"cell": {"a": 6.113, "b": 7.085, "c": 8.24, "alpha": 78.08, "beta": 72.61, "gamma": 78.26}, "sites": [["Tl", "1a", 0, 0, 0], ["Tl", "1a", 0.0681, 0.8644, 0.552], ["Tl", "1a", 0.5278, 0.4087, 0.7702], ["Ru", "1a", 0.0347, 0.437, 0.2748], ["Br", "1a", 0.1002, 0.3541, 0.573], ["Br", "1a", 0.3228, 0.1478, 0.181], ["Br", "1a", 0.3391, 0.6377, 0.1753], ["Br", "1a", 0.5446, 0.9459, 0.7792], ["Br", "1a", 0.73, 0.2355, 0.3722], ["Br", "1a", 0.7447, 0.7257, 0.3707], ["Br", "1a", 0.9662, 0.5172, 0.9783]], "relaxed_in": "r²SCAN+rVV10", "starting_structure": "a calculated one from the Alexandria database"}, "values": {"sites": {"Tl1": {"Vzz_1e21_V_per_m2": -6.34, "asymmetry": 0.2}, "Tl2": {"Vzz_1e21_V_per_m2": -7.61, "asymmetry": 0.55}, "Tl3": {"Vzz_1e21_V_per_m2": 9.88, "asymmetry": 0.12}, "Ru": {"Vzz_1e21_V_per_m2": 13.1, "asymmetry": 0.08, "isotope": "101Ru", "quadrupole_coupling_size_MHz": 145, "highest_NQR_line_MHz": 43.5}, "Br1": {"Vzz_1e21_V_per_m2": 33.9, "asymmetry": 0.27, "Vzz_axis": "towards a neighbouring Ru", "isotope": "79Br", "quadrupole_coupling_size_MHz": 253, "highest_NQR_line_MHz": 128}, "Br2": {"Vzz_1e21_V_per_m2": 32.8, "asymmetry": 0.28, "Vzz_axis": "towards a neighbouring Ru", "isotope": "79Br", "quadrupole_coupling_size_MHz": 245, "highest_NQR_line_MHz": 124}, "Br3": {"Vzz_1e21_V_per_m2": 27.5, "asymmetry": 0.09, "Vzz_axis": "towards a neighbouring Ru", "isotope": "79Br", "quadrupole_coupling_size_MHz": 205, "highest_NQR_line_MHz": 103}, "Br4": {"Vzz_1e21_V_per_m2": -10.1, "asymmetry": 0.78, "Vzz_axis": "at 79° to its shortest bond (to Tl)", "isotope": "79Br", "quadrupole_coupling_size_MHz": 75.7, "highest_NQR_line_MHz": 41.6}, "Br5": {"Vzz_1e21_V_per_m2": 27.4, "asymmetry": 0.05, "Vzz_axis": "towards a neighbouring Ru", "isotope": "79Br", "quadrupole_coupling_size_MHz": 205, "highest_NQR_line_MHz": 102}, "Br6": {"Vzz_1e21_V_per_m2": 32.1, "asymmetry": 0.27, "Vzz_axis": "towards a neighbouring Ru", "isotope": "79Br", "quadrupole_coupling_size_MHz": 240, "highest_NQR_line_MHz": 121}, "Br7": {"Vzz_1e21_V_per_m2": 34.9, "asymmetry": 0.2, "Vzz_axis": "towards a neighbouring Ru", "isotope": "79Br", "quadrupole_coupling_size_MHz": 261, "highest_NQR_line_MHz": 131}}}, "ground_state": {"method": "r²SCAN+rVV10", "program": "dft", "energy_above_hull_meV_per_atom": 48, "magnetic_order": "antiferromagnetic"}, "notes_on_the_results": {"notes": ["By Löwdin's projections, Br1's p orbital along the axis of Vzz holds 1.58 electrons, and the two across it 1.85 each on average; Br2's p orbital along the axis of Vzz holds 1.58 electrons, and the two across it 1.84 each on average; Br7's p orbital along the axis of Vzz holds 1.58 electrons, and the two across it 1.85 each on average. These counts move charge from anions to cations, so they compare only between sites with like neighbours, and to about 0.03 electron. In our tests such counts followed large changes of a gradient, but not always those of about 10%.", "The remaining notes are on the crystal's structure and ground state.", "The crystal's relaxation began in space group Cm with 11 atoms in the primitive cell, and didn't keep that symmetry."]}, "run_times": {"this_property": ["r²SCAN+rVV10 single point with electric field gradients (22 atoms, 144 k-points, spin-polarised): 9.9 min on 16 vCPUs (Intel Xeon).", "r²SCAN+rVV10 single point (22 atoms, 144 k-points, spin-polarised): 12 min on 16 vCPUs (Intel Xeon).", "Together these used 5.7 vCPU-hours."]}}